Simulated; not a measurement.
{"conductor": "RuAl (CsCl type)", "grain_boundary": "asymmetric 52.2° boundary (3 -4 0)/(2 -11 10) (Σ75)", "guest": "H", "series": ["3.0 guests per nm² at the asymmetric 52.2° boundary (3 -4 0)/(2 -11 10) (Σ75) of RuAl (CsCl type)"], "method_of_the_energies": "Plane-wave PAW DFT in our DFT code, at 0 K, without vibrations or spin–orbit coupling. The periodic cell has 318 atoms, and two boundaries about 16 Å apart, which an inversion makes alike. r²SCAN relaxed its atoms (to 0.015 eV/Å, on a coarser mesh, and without the program's test for saddles) and its third vector. The energies are single points on a mesh of 16 k-points in the whole zone, in a single layer along the normal, with a Gaussian smearing of 0.15 eV extrapolated to none, and with the search for lower electronic states on. Those in PBEsol and RPBE are on r²SCAN's structures, scaled evenly to each method's own bulk volume. The plane waves fade out smoothly around 540 eV in r²SCAN, 510 eV in PBEsol and 510 eV in RPBE. The segregation energy is the mean cost of moving a guest to the boundary from the perfect crystal, so a negative one favours the boundary. In the perfect crystal the guest is taken as an added atom, and has the lowest of 1 form that r²SCAN relaxed, in holes that a learned potential proposed. That cell is fixed, and has 144 sites and 70 k-points. Any of the host's formula units that are gained or lost count at the bulk's energy. The clean boundary has the same cutoffs and k-points.", "method_of_the_resistance": "Landauer transmission at zero bias between two semi-infinite perfect crystals, from plane-wave PAW DFT in our DFT code, in r²SCAN, PBEsol and LAK (the meta-GGA of Lebeda, Aschebrock and Kümmel), all on one structure. The junction's potential comes from a slab of 462 atoms, with about 15 Å or more of each crystal, k-points that span 38 Å or more, a Gaussian smearing of 0.1 eV and no search for lower electronic states. Each crystal's potential comes from a bulk run of its own. The plane waves fade out smoothly around 540 eV in r²SCAN, 510 eV in PBEsol and 570 eV in LAK. The conductance per area, G, is averaged over the electrons' energies at 300 K, with the atoms at rest, and is summed over 50 inequivalent k-points in r²SCAN, on a fixed mesh of 12×8. With G₁ and G₂ the perfect crystals' ballistic conductances, the specific resistance is 1/G − (1/G₁ + 1/G₂)/2, a formula that takes the arriving electrons' directions to be randomised. 1 fΩ m² is 10⁻¹⁵ Ω m². The junction is one boundary of the periodic cell, cut midway to the next on each side, and not relaxed again. The program's second, refined self-consistent run was left out.", "structure_found_by": "The clean boundary is the lowest that r²SCAN relaxed after a search on learned potentials. Each of its repeats was given 4 guests. 4 independent searches, and one more from their best, made 6,213 trials on the learned NEP89 and PET-MAD-XS, many with annealing, that varied the guests' places and the host's atoms. The learned PET-MAD ranked the best, and another learned potential annealed the lowest again. r²SCAN relaxed 19 candidates, and this is the lowest that ended soundly, as the relaxation's mesh ranked them. No larger repeat was tried, and the search kept the boundary to a layer about 10 Å thick. The host could rebuild, so the added resistance includes any change of the host's own form, and the segregation energy any gain that the clean boundary's search had missed.", "tests": "For three lone O and C atoms at such boundaries in Ru and Cu, finer meshes at the boundary changed the segregation energy by at most 0.025 eV (2.5%). A finer sum over k-points, with 15 Å of each crystal in place of 11, changed the added resistance by at most 3% of itself. Thicker grains weren't tested with a guest. Without one, grains about 1.7 times as thick changed the resistance by 7% in MoSi2, by 4% in Cu and by under 2% in seven other conductors. On 15 ordered grain boundaries in 11 conductors, 25 Å of each crystal in the slab changed the resistance by at most 0.5%. As a second code, SIESTA with TBtrans repeated 21 of our smaller general boundaries and faults in PBEsol, on the same structures and by the same formula. Of those, 9 had guests, and all were drawn at random. Our DFT code's whole resistance differed from SIESTA's by a median 0.9%, and by at most 19%.", "lab_check": "We found no usable measurement of what a known amount of an impurity adds to a boundary's resistance. On elemental metals' clean boundaries this method missed its lab check, as in earlier studies, since real polycrystals resisted up to several times as much. These energies haven't been compared with measurements.", "geometry": {"chosen": "At random, from the boundaries with unlike planes on the two sides that fit a small periodic cell, are turned by over 15° and lie over 10° from a symmetric one, leaving out those near Σ3 to Σ11. It stands for a general boundary, but isn't a draw from a real film's.", "lower grain": {"plane": "(3 -4 0)", "along_x": "[0 0 -1]"}, "upper grain": {"plane": "(2 -11 10)", "along_x": "[-1 -2 -2]"}, "disorientation_deg": 52.2, "that_smallest_equivalent_rotation's_axis_from_the_boundary's_normal_deg": 90, "sigma": 75, "largest_strain_of_either_grain_in_the_plane_percent": 0.0, "r²SCAN_lattice_constants_A": [2.983, 2.983, 2.983]}, "doubts": ["Some of these results are doubtful; see the notes after them."], "guests_per_nm2": 3.0, "segregation_energy_eV": {"r²SCAN": -0.62, "PBEsol": -0.62, "RPBE": -0.58}, "resistance": {"r²SCAN": {"specific_resistance_fOhm_m2": 1.45, "conductance_per_fOhm_m2": 0.4585, "perfect_crystal's_ballistic_conductance_per_fOhm_m2": {"lower grain": 1.36, "upper grain": 1.36}, "percent_of_channels_reflected": {"lower grain": 66.2, "upper grain": 66.3}, "percent_that_must_reflect_for_want_of_a_channel_at_the_same_wavevector_of_this_cell": {"lower grain": 4.0, "upper grain": 4.0}, "change_in_the_resistance_on_every_other_k_point_percent": -0.3}, "PBEsol": {"specific_resistance_fOhm_m2": 1.37, "conductance_per_fOhm_m2": 0.4754, "perfect_crystal's_ballistic_conductance_per_fOhm_m2": {"lower grain": 1.36, "upper grain": 1.37}, "percent_of_channels_reflected": {"lower grain": 65.1, "upper grain": 65.2}, "percent_that_must_reflect_for_want_of_a_channel_at_the_same_wavevector_of_this_cell": {"lower grain": 4.0, "upper grain": 4.0}, "change_in_the_resistance_on_every_other_k_point_percent": -0.2}, "LAK": {"specific_resistance_fOhm_m2": 1.53, "conductance_per_fOhm_m2": 0.4401, "perfect_crystal's_ballistic_conductance_per_fOhm_m2": {"lower grain": 1.35, "upper grain": 1.36}, "percent_of_channels_reflected": {"lower grain": 67.4, "upper grain": 67.6}, "percent_that_must_reflect_for_want_of_a_channel_at_the_same_wavevector_of_this_cell": {"lower grain": 4.0, "upper grain": 4.0}, "change_in_the_resistance_on_every_other_k_point_percent": 0.4}}, "its_range_across_methods_as_percent_of_their_mean": 11.3, "resistivity_that_one_such_boundary_across_a_line_every_10_nm_would_add_uOhm_cm": {"r²SCAN": 14.5, "PBEsol": 13.7, "LAK": 15.3}, "the_clean_boundary": {"r²SCAN_energy_J_m2": 1.7, "specific_resistance_fOhm_m2": {"r²SCAN": 1.34, "PBEsol": 1.28, "LAK": 1.41}}, "added_resistance": {"fOhm_m2": {"r²SCAN": 0.105, "PBEsol": 0.091, "LAK": 0.122}, "as_percent_of_the_clean": {"r²SCAN": 7.9, "PBEsol": 7.2, "LAK": 8.6}, "agreement": "Every method has the resistance rise.", "fOhm_m2_on_every_other_k_point": {"r²SCAN": 0.111, "PBEsol": 0.095, "LAK": 0.127}}, "the_boundary": {"about": "In r²SCAN, against the perfect crystal with as many atoms. An atom is disturbed if its dozen or so nearest neighbours lie, as a root mean square, over 0.26 Å from their places on either side, where one of the wrong element counts as missing. Those counts, the distances and the holes are of the host's atoms alone. A guest's neighbours reach to 1.25 times its shortest bond to another element, allowing for the atoms' sizes.", "guests": [{"height_over_the_boundary's_plane_A": -0.6, "neighbours_A": [["Ru", 1.75], ["Ru", 1.81]], "Voronoi_volume_A3": 10.2, "Bader_charge_e": -0.4}, {"height_over_the_boundary's_plane_A": 1.0, "neighbours_A": [["Ru", 1.75], ["Ru", 1.8]], "Voronoi_volume_A3": 10.2, "Bader_charge_e": -0.29}, {"height_over_the_boundary's_plane_A": -0.7, "neighbours_A": [["Ru", 1.77], ["Ru", 1.79]], "Voronoi_volume_A3": 10.1, "Bader_charge_e": -0.39}, {"height_over_the_boundary's_plane_A": -0.3, "neighbours_A": [["Ru", 1.8], ["Ru", 1.87], ["Ru", 1.98]], "Voronoi_volume_A3": 9.7, "Bader_charge_e": -0.35}], "the_guest_in_the_bulk": {"sort": "an added atom", "neighbours_A": [["Ru", 1.67], ["Ru", 1.67]], "Voronoi_volume_A3": 7.5, "Bader_charge_e": -0.55}, "with_the_guests": {"repeat's_area_A2": 133.5, "excess_volume_A3_per_A2": 0.44, "disturbed_atoms_per_nm2": 36.0, "thickness_of_their_layer_A": 5.3, "change_in_pairs_within_2.78_A_per_nm2": {"Al–Al": 3.0, "Al–Ru": -33.7, "Ru–Ru": 9.0}, "shortest_distances_A": {"Al–Al": {"here": 2.49, "in_the_bulk": 2.98}, "Al–Ru": {"here": 2.4, "in_the_bulk": 2.58}, "Ru–Ru": {"here": 2.37, "in_the_bulk": 2.98}}, "roomiest_hole's_distance_to_its_atoms_A": {"here": 2.24, "in_the_bulk": 1.67}}, "clean": {"repeat's_area_A2": 133.5, "excess_volume_A3_per_A2": 0.36, "disturbed_atoms_per_nm2": 35.2, "thickness_of_their_layer_A": 5.2, "change_in_pairs_within_2.78_A_per_nm2": {"Al–Al": 6.7, "Al–Ru": -33.0, "Ru–Ru": 10.5}, "shortest_distances_A": {"Al–Al": {"here": 2.46, "in_the_bulk": 2.98}, "Al–Ru": {"here": 2.38, "in_the_bulk": 2.58}, "Ru–Ru": {"here": 2.37, "in_the_bulk": 2.98}}, "roomiest_hole's_distance_to_its_atoms_A": {"here": 2.21, "in_the_bulk": 1.67}}}, "structure": {"repeat_in_the_plane_A": [[8.9491, 0.0, 0.0], [-2.983, 14.9152, 0.0]], "lower_crystal": {"fills_the_heights_below_A": -0.149, "vectors_A": [[-2.983, 0.0, 0.0], [0.0, -14.9152, 0.0], [0.0, -4.1763, 0.5966]], "atoms_A": [["Ru", 4.475, 7.458, 0.0], ["Al", 2.983, 9.546, -0.298]]}, "atoms_between_A": [["Ru", 4.476, 7.454, -0.007], ["Ru", -1.492, 7.458, 0.0], ["Ru", 1.49, 7.461, 0.007], ["Al", 2.979, 5.362, 0.245], ["Al", 5.968, 5.36, 0.247], ["Al", 0.001, 5.364, 0.258], ["Ru", 1.49, 3.275, 0.574], ["Ru", 4.467, 3.279, 0.577], ["Ru", 7.461, 3.278, 0.579], ["Al", -0.01, 1.191, 0.899], ["Al", 5.966, 1.197, 0.908], ["Al", 2.979, 1.193, 0.91], ["Ru", 1.49, 14.02, 1.188], ["Ru", -1.495, 14.018, 1.194], ["Ru", 4.467, 14.02, 1.196], ["Al", -0.006, 11.928, 1.484], ["Al", 2.993, 11.932, 1.515], ["Al", 5.958, 11.937, 1.517], ["Ru", -1.497, 9.845, 1.836], ["Ru", 1.498, 9.847, 1.837], ["Ru", 4.488, 9.847, 1.839], ["Al", 3.013, 7.759, 2.089], ["Al", -0.001, 7.758, 2.094], ["Al", 5.964, 7.754, 2.095], ["Ru", 1.507, 5.668, 2.33], ["Ru", 4.482, 5.653, 2.331], ["Ru", 7.454, 5.658, 2.336], ["Al", 0.005, 3.575, 2.655], ["Al", 2.971, 3.565, 2.658], ["Al", 5.961, 3.567, 2.659], ["Ru", 1.464, 1.484, 2.993], ["Ru", 4.468, 1.493, 3.006], ["Ru", 7.444, 1.488, 3.015], ["Al", -0.004, 14.328, 3.279], ["Al", 5.934, 14.312, 3.287], ["Al", 2.966, 14.319, 3.291], ["Ru", 1.465, 12.226, 3.562], ["Ru", -1.479, 12.23, 3.581], ["Ru", 4.47, 12.232, 3.616], ["Al", -0.006, 10.152, 3.952], ["Al", 3.023, 10.162, 3.955], ["Al", 5.972, 10.162, 3.975], ["Ru", 1.534, 8.084, 4.153], ["Ru", -1.49, 8.071, 4.177], ["Ru", 4.502, 8.063, 4.215], ["Al", 0.015, 5.968, 4.357], ["Al", 3.028, 5.957, 4.384], ["Al", 5.966, 5.952, 4.399], ["Ru", 7.46, 3.867, 4.731], ["Ru", 4.457, 3.864, 4.739], ["Ru", 1.484, 3.882, 4.742], ["Al", 2.933, 1.826, 5.091], ["Al", -0.035, 1.81, 5.14], ["Al", 5.943, 1.816, 5.145], ["Ru", -1.53, 14.649, 5.345], ["Ru", 1.448, 14.665, 5.389], ["Ru", 4.422, 14.62, 5.419], ["Al", 2.851, 12.556, 5.582], ["Al", 6.062, 12.538, 5.622], ["Al", 0.003, 12.531, 5.659], ["Ru", 1.53, 10.454, 6.042], ["Ru", -1.475, 10.449, 6.103], ["Ru", 4.512, 10.508, 6.162], ["Al", 0.066, 8.383, 6.2], ["Al", 3.054, 8.387, 6.307], ["Al", 6.003, 8.38, 6.337], ["Ru", 1.538, 6.263, 6.41], ["Ru", 7.516, 6.252, 6.435], ["Ru", 4.53, 6.217, 6.527], ["Al", 5.971, 4.163, 6.725], ["Al", 0.005, 4.18, 6.756], ["Al", 2.945, 4.209, 6.81], ["Ru", 4.345, 2.219, 7.281], ["Al", 2.869, 0.083, 7.296], ["Ru", 1.426, 2.158, 7.325], ["Al", 8.888, 0.03, 7.343], ["Ru", 7.419, 2.181, 7.412], ["Al", 5.856, 0.151, 7.418], ["Ru", 4.401, 12.732, 7.572], ["Ru", -1.478, 12.887, 7.832], ["Ru", 1.469, 12.874, 7.868], ["Al", 0.085, 10.729, 8.093], ["Al", 2.971, 10.654, 8.22], ["Al", 0.133, 6.502, 8.34], ["Al", 6.081, 10.667, 8.38], ["Al", 3.025, 6.532, 8.388], ["Al", 6.122, 6.479, 8.392], ["Ru", 1.547, 8.604, 8.41], ["H", 1.219, 3.534, 8.425], ["Ru", -1.275, 8.571, 8.436], ["H", 7.789, 3.506, 8.5], ["Ru", 4.595, 8.58, 8.568], ["H", 5.01, 3.303, 8.8], ["Ru", 1.142, 0.342, 9.535], ["Ru", 5.671, 13.161, 9.557], ["Ru", 3.238, 13.847, 9.558], ["Al", 0.653, 14.555, 9.654], ["Ru", 5.204, 1.656, 9.663], ["Al", 2.68, 2.492, 9.684], ["Ru", 4.199, 4.632, 9.712], ["Al", 7.633, 1.039, 9.758], ["Ru", 0.094, 3.172, 9.766], ["H", 1.961, 11.783, 10.077], ["Al", 6.595, 3.81, 10.143], ["Ru", -1.16, 6.042, 10.336], ["Al", 1.492, 5.266, 10.371], ["Ru", 2.879, 7.424, 10.607], ["Al", 0.363, 8.08, 10.669], ["Ru", 1.96, 10.146, 10.694], ["Ru", 6.795, 8.918, 10.709], ["Al", 5.311, 6.812, 10.726], ["Al", 4.378, 9.475, 10.964], ["Al", -0.468, 10.832, 11.135], ["Ru", 6.026, 11.484, 11.192], ["Ru", 1.133, 12.83, 11.28], ["Al", 3.589, 12.208, 11.41], ["Al", -1.335, 13.615, 11.496], ["Ru", 5.106, 14.356, 11.69], ["Ru", 3.079, 0.823, 11.713], ["Al", 5.554, 0.121, 11.758], ["Al", 0.599, 1.566, 11.818], ["Al", 4.565, 2.897, 11.944], ["Ru", 7.057, 2.189, 11.976], ["Ru", 2.092, 3.578, 12.032], ["Al", -0.428, 4.279, 12.199], ["Ru", 5.989, 4.982, 12.353], ["Al", 3.491, 5.657, 12.411], ["Ru", 0.975, 6.4, 12.55], ["Al", 7.413, 7.125, 12.66], ["Al", 2.433, 8.522, 12.857], ["Ru", 4.913, 7.8, 12.883], ["Ru", -0.032, 9.165, 12.942], ["Al", 6.469, 9.838, 13.191], ["Ru", 3.994, 10.554, 13.191], ["Al", 1.505, 11.225, 13.26], ["Ru", -0.973, 11.952, 13.355], ["Al", 5.504, 12.631, 13.552], ["Ru", 3.026, 13.343, 13.591], ["Al", 0.555, 14.034, 13.615], ["Ru", -1.94, 14.749, 13.743], ["Al", 7.484, 0.543, 13.945], ["Ru", 5.01, 1.237, 13.952], ["Al", 2.533, 1.92, 13.999], ["Ru", 0.061, 2.615, 14.123], ["Al", 6.516, 3.299, 14.253], ["Ru", 4.023, 3.986, 14.283], ["Al", 1.536, 4.683, 14.382], ["Ru", -0.967, 5.391, 14.518], ["Al", 5.495, 6.062, 14.672], ["Ru", 2.99, 6.789, 14.721], ["Al", 0.496, 7.494, 14.853], ["Ru", 6.966, 8.162, 14.999], ["Al", 4.471, 8.894, 15.149], ["Ru", 1.988, 9.567, 15.15], ["Al", -0.49, 10.258, 15.276], ["Ru", 5.978, 10.958, 15.414], ["Al", 3.492, 11.643, 15.479], ["Ru", 1.008, 12.34, 15.524], ["Al", -1.472, 13.042, 15.654], ["Ru", 4.993, 13.742, 15.794], ["Al", 2.509, 14.438, 15.849]], "upper_crystal": {"fills_the_heights_above_A": 15.899, "vectors_A": [[-8.9491, 0.0, 0.0], [2.983, -14.9152, 0.0], [3.9774, 1.3921, 0.1989]], "atoms_A": [["Ru", 7.977, -1.173, 15.75], ["Al", 5.492, -0.477, 15.849]]}}, "notes_on_the_results": {"doubts": ["Fewer than two of the independent searches ended on a form that r²SCAN puts within 0.03 J/m² of this one, so a lower one may well exist."]}, "run_times": ["search for the boundary's low forms, on the learned potentials NEP89, PET-MAD-XS and PET-MAD, 5 runs: 7,636 to 7,689 s each on 32 vCPUs (AMD EPYC).", "anneals by molecular dynamics, and relaxations with a learned potential, and not DFT (318 atoms): 650 s on one shared H100.", "r²SCAN relaxation of a form of the boundary, in our DFT code, 19 runs (318 atoms): 20 to 39 s each on one H100.", "r²SCAN single points of the grains' perfect crystals, in our DFT code, 2 runs (2 atoms): 7 to 11 s each on one H200.", "r²SCAN relaxation of the clean boundary, in our DFT code (310 atoms): 16 s on one H200.", "relaxations of the guest in the perfect crystal's holes, on the learned potential PET-MAD (145 atoms): 85 s on 32 vCPUs (AMD EPYC).", "r²SCAN relaxation of the guest in the perfect crystal, in our DFT code (145 atoms): 154 s on 16 vCPUs (Intel Xeon 6975P-C).", "r²SCAN single point of the perfect supercell, in our DFT code, 2 runs (144 atoms): 10 to 57 s each on one H200.", "r²SCAN single point of the guest in the perfect crystal, in our DFT code (145 atoms): 76 s on one H100.", "PBEsol relaxation of the bulk, in our DFT code (2 atoms): 6 s on 16 vCPUs (AMD EPYC).", "PBEsol single point of the guest in the perfect crystal, in our DFT code (145 atoms): 40 s on one H100.", "PBEsol single point of the perfect supercell, in our DFT code (144 atoms): 30 s on one H200.", "RPBE relaxation of the bulk, in our DFT code (2 atoms): 6 s on 16 vCPUs (AMD EPYC).", "RPBE single point of the guest in the perfect crystal, in our DFT code (145 atoms): 39 s on one H100.", "RPBE single point of the perfect supercell, in our DFT code (144 atoms): 30 s on one H200.", "r²SCAN single point of the bicrystal with its guests, in our DFT code (318 atoms): 160 s on one H100.", "PBEsol single point of the bicrystal with its guests, in our DFT code (318 atoms): 68 s on one H100.", "PBEsol single points of the grains' perfect crystals, in our DFT code (2 atoms): 10 s on one H200.", "RPBE single point of the bicrystal with its guests, in our DFT code (318 atoms): 90 s on one H100.", "RPBE single points of the grains' perfect crystals, in our DFT code (2 atoms): 10 s on one H200.", "r²SCAN single point of the bicrystal, in our DFT code (310 atoms): 264 s on one H100.", "PBEsol single point of the bicrystal, in our DFT code (310 atoms): 63 s on one H200.", "RPBE single point of the bicrystal, in our DFT code (310 atoms): 69 s on one H200.", "r²SCAN transmission in our DFT code (462 atoms): 794 s on one H100.", "PBEsol transmission in our DFT code (462 atoms): 772 s on one H100.", "LAK transmission in our DFT code (462 atoms): 894 s on one H100.", "r²SCAN transmission in our DFT code (458 atoms): 410 s on one H200.", "PBEsol transmission in our DFT code (458 atoms): 364 s on one H200.", "LAK transmission in our DFT code (458 atoms): 441 s on one H200.", "r²SCAN relaxation of the boundary with its guests taken out again, in our DFT code (310 atoms): 23 s on one H100."]}